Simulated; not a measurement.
{"formula": "La4Bi2SbTe", "space_group": "P2/m", "property": "Bader charges", "method": {"name": "r²SCAN+rVV10, with Bader's analysis of the density", "program": "our DFT code", "known_error": "In our tests on over 100 crystals, our DFT code's and VASP's mean charges of an element differed by 0.01 e in the median, and by about 0.3 e at most, in perchlorates, where our DFT code's match a calculation with all the electrons."}, "notes": ["A Bader charge is not an oxidation state: in a salt it's usually smaller, and in an alloy it also counts how the atoms share the space.", "Our own script averages the atoms' charges, and gives any maximum of the density on a bond between two like atoms of a non-metal or metalloid to those atoms.", "Electrons between the atoms, as in an electride, count as an atom's unless the density has a maximum there.", "The values leave out spin–orbit coupling."], "values": {"mean_charges_e": {"La": 1.56, "Bi": -1.59, "Sb": -1.67, "Te": -1.38}, "mean_basin_volumes_Å3": {"La": 24.9, "Bi": 46.5, "Sb": 45.6, "Te": 44.2}}, "structure": {"cell": {"a": 8.028, "b": 4.642, "c": 8.036, "beta": 109.47}, "sites": [["La", "2m", 0.2522, 0, 0.7542], ["La", "2n", 0.2493, 0.5, 0.2459], ["Bi", "1a", 0, 0, 0], ["Bi", "1f", 0, 0.5, 0.5], ["Sb", "1e", 0.5, 0.5, 0], ["Te", "1g", 0.5, 0, 0.5]], "relaxed_in": "r²SCAN+rVV10", "starting_structure": "a calculated one from the Alexandria database"}, "ground_state": {"method": "r²SCAN+rVV10", "program": "our DFT code", "energy_above_hull_meV_per_atom": 4, "magnetic_order": "none"}, "run_times": {"this_property": ["Our DFT code, r²SCAN+rVV10 single point with Bader charges (8 atoms, 324 k-points): 19 s on 16 vCPUs (AMD EPYC)."]}}